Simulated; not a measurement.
{"step": "CH3CH2I* → C2H5* + I*", "covered_by": "PF3*, 3 in the cell, or 3.0 a nm²", "face": "Rh(111)", "about": "Part of a network of reactions for the thermal atomic layer deposition of Rh on itself. The slab was cut from the crystal at rev-vdW-DF2's lattice (a = 3.811 Å), and is 6.6 Å thick, with its lowest 50% of atoms held. In rev-vdW-DF2's tests of this slab with Cl, CO and an adatom, a finer k-mesh than the energies' moved an energy of adsorption by up to 0.01 eV (0.6%), a wider cell (where the site was the same) by 0.04 eV (2.1%), and more held layers by 0.06 eV (3.0%), where the percentages are of those energies' mean size. The clean slab has no moment in rev-vdW-DF2, but r²SCAN+rVV10 has a magnetic state that is 3 meV an atom lower, which isn't used.", "method": "Plane-wave PAW DFT in our DFT code. rev-vdW-DF2 made the structures and vibrations, from starts that learned potentials proposed, and r²SCAN+rVV10, optB88-vdW and RPBE are single points on those structures. optB88-vdW is close kin to rev-vdW-DF2, so their agreement shows little. RPBE has no dispersion, so it binds large fragments too weakly, to the slab and to each other. A star marks what is adsorbed. Energies are electronic, with no zero-point energy unless they say so. PET-MAD ran with D3 dispersion. The slab is Rh64, with its lowest 32 atoms held, in a cell of 1.01 nm² by 25 Å, with a dipole correction. Its k-mesh is 2×2 shifted for structures and 3×3 shifted for energies, which are extrapolated from a Gaussian smearing of 0.2 eV. Each energy had a search for lower electronic states. rev-vdW-DF2's also tested for a magnet, and the other methods have spin only where it found one. In a bond or a structure the slab's atoms are marked (s) and the layer's (l), and z is from the slab's highest atom under the layer alone. Atoms count as bonded within 1.22 times the sum of their covalent radii plus 0.1 Å, and hollows of different stacking aren't told apart. Wavenumbers are with the slab held still, so by the reduced mass the stretch of a bond to one of its atoms is too low, by up to about half where that atom is much the lighter. The layer is held still too, so the stretch of a heavy atom's bond to one of its light atoms can be several times too low. The layer's copies are spectators, and whatever the equation names is added to them. Every structure has that same count, which stay whole on the slab but are arranged anew, and its energy is taken against the layer alone, as its own search arranged it, which needn't be the lowest way. What is added can squeeze the spectators into the rest of a small cell, which can cost more than on a wide face at this coverage. Only a metal atom that is added, bare or in a complex, may bond to spectators, and not if one of its ligands is their like. Any other bond to one counts as another species, and so as another step. Whether such a layer would form, or last at a process's temperature, isn't tested here. Each reactant and product is at its lowest found, in a cell of its own with the whole layer.", "the_layer_alone_in_rev-vdW-DF2": {"copies_by_their_bonds": {"P to 1 Rh": 3}}, "search": "The learned potential PET-MAD began 18 scans and 40 guesses with the bonds half made, tried tops in 112 further arrangements of the spectators, and refined the lowest. DFT tried 3 of its lowest paths, and a lower one may exist. Moves between sites, of the spectators too, are taken to be faster than the step.", "known_errors": ["Against 15 barriers of small molecules on Ru, Rh, Ir and NiAl, derived from measurements (three are those of functionals that match molecular beams, one of them RPBE), the mean absolute error was 0.41 eV (46% of the mean size) in rev-vdW-DF2, 0.50 (55%) in r²SCAN+rVV10, 0.35 (39%) in optB88-vdW and 0.16 (18%) in RPBE. On average rev-vdW-DF2 put the 7 from the gas 0.56 eV (77%) too low, the 5 splittings on the surface 0.29 eV (31%) too low and the 3 recombinations 0.28 eV (22%) too high. In rev-vdW-DF2, 29 differences between them of over 0.2 eV (0.87 on average) were 58% off, and 86% had the right sign. So rev-vdW-DF2 missed our pass mark (0.2 eV and 25%, with differences under 50% off and 85% right in sign). RPBE met it. Trends between faces are barely tested. No measured case had a halogen, a precursor or a large ligand, or was on Mo or a silicide.", "That check is of clean faces. Among spectators only two values were checked, water's binding among O on Ru and CO's barrier to burning among O on Rh (with 0.44 of a layer, against the measured 0.5), and the mean absolute error was 0.18 eV (20% of the mean size) in rev-vdW-DF2, 0.33 (37%) in r²SCAN+rVV10, 0.18 (21%) in optB88-vdW and 0.27 (30%) in RPBE. These are too few for a pass.", "A lower arrangement may exist. A fragment that is no step's reactant has seldom had such a start.", "Of 161 random states and tops on covered faces, a search twice as long from another seed found one lower by over 0.1 eV for 29 (18%), by 1.12 eV at most, and only a higher one for 25. It found one for 1 of the 2 that had none.", "In 14 random cases with no spin in the narrower cells, VASP's r²SCAN+rVV10 gave the saddles' heights over their two ends within 0.008 eV of this program's on average (1.0% of their mean size), and 0.04 eV at worst."], "outcome": "The top is a saddle that was converged on DFT's forces, with a negative curvature along its mode. DFT relaxations from its two sides gave the structures before and after it. Those could stop at 0.05 eV/Å, so either may be a shelf and no true minimum.", "top_above_the_reactants_eV": {"covered": {"rev-vdW-DF2": 0.58, "r²SCAN+rVV10": 0.55, "optB88-vdW": 0.61, "RPBE": 0.87, "range": "0.32 eV, 49% of their mean size (0.06 eV without RPBE)"}, "clean": {"rev-vdW-DF2": 0.39, "r²SCAN+rVV10": 0.39, "optB88-vdW": 0.4, "RPBE": 0.54}}, "top_above_the_free_molecule_eV": {"covered": {"rev-vdW-DF2": -0.85, "r²SCAN+rVV10": -1.1, "optB88-vdW": -0.86, "RPBE": 0.7, "range": "1.80 eV, 205% of their mean size (0.25 eV without RPBE)", "signs": "differ, but only by RPBE's"}, "clean": {"rev-vdW-DF2": -0.95, "r²SCAN+rVV10": -1.18, "optB88-vdW": -0.92, "RPBE": 0.22}}, "top_above_the_products_eV": {"covered": {"rev-vdW-DF2": 1.76, "r²SCAN+rVV10": 1.92, "optB88-vdW": 1.79, "RPBE": 1.88, "range": "0.16 eV, 9% of their mean size (0.16 eV without RPBE)"}, "clean": {"rev-vdW-DF2": 1.6, "r²SCAN+rVV10": 1.79, "optB88-vdW": 1.61, "RPBE": 1.55}}, "reaction_energy_eV": {"covered": {"rev-vdW-DF2": -1.18, "r²SCAN+rVV10": -1.36, "optB88-vdW": -1.18, "RPBE": -1.0, "range": "0.36 eV, 31% of their mean size (0.18 eV without RPBE)", "signs": "agree"}, "clean": {"rev-vdW-DF2": -1.21, "r²SCAN+rVV10": -1.4, "optB88-vdW": -1.21, "RPBE": -1.01}}, "rise_of_the_top_from_the_clean_face_eV": {"rev-vdW-DF2": 0.1, "r²SCAN+rVV10": 0.08, "optB88-vdW": 0.06, "RPBE": 0.48, "range": "0.42 eV, 233% of their mean size (0.04 eV without RPBE)", "signs": "agree"}, "rates": {"about": "By transition-state theory, at kT/h over the highest in free energy of the top and the two sides, with no tunnelling, diffusion or count of equivalent paths. Where two fragments meet, a constant is per site, and is to be multiplied by both coverages. The adsorbate's atoms vibrate harmonically on a rigid slab, with imaginary modes and those under 50 cm⁻¹ raised to that, which understates the entropy of what is loosely bound. They leave out the layer's own vibrations and the entropy of its arrangements.", "°C": [200, 300, 400], "forward": {"rev-vdW-DF2_zero_point_change_to_the_top_eV": -0.08, "rev-vdW-DF2_prefactor_over_the_top_at_300_°C_per_s": "2.4e+12", "log10_rate_constant_per_s": {"rev-vdW-DF2": [7.0, 8.0, 8.7], "r²SCAN+rVV10": [7.3, 8.2, 8.8], "optB88-vdW": [6.6, 7.7, 8.4], "RPBE": [3.8, 5.4, 6.4], "range": [3.5, 2.8, 2.4], "range_without_RPBE": [0.7, 0.5, 0.4]}}, "backward": {"rev-vdW-DF2_zero_point_change_to_the_top_eV": -0.04, "rev-vdW-DF2_prefactor_over_the_top_at_300_°C_per_s": "2.0e+12", "log10_rate_constant_per_s": {"rev-vdW-DF2": [-6.0, -2.8, -0.5], "r²SCAN+rVV10": [-7.7, -4.2, -1.7], "optB88-vdW": [-6.4, -3.1, -0.8], "RPBE": [-7.3, -3.9, -1.4], "range": [1.7, 1.4, 1.2], "range_without_RPBE": [1.7, 1.4, 1.2]}}, "from_the_gas": {"about": "Of an ideal gas that is trapped at every collision, and then either leaves or takes this step, on 15 sites a nm². It assumes a free way to where the path begins, which may be a ready hole in the layer, so the real chance may be orders of magnitude lower.", "collisions_per_site_and_s_at_10_Pa": [6500.0, 5900.0, 5400.0], "log10_chance_per_collision_if_the_way_in_is_free": {"rev-vdW-DF2": [0.0, 0.0, 0.0], "r²SCAN+rVV10": [0.0, 0.0, 0.0], "optB88-vdW": [0.0, 0.0, 0.0], "RPBE": [-11.2, -9.8, -8.8], "range": [11.2, 9.8, 8.8], "range_without_RPBE": [0.0, 0.0, 0.0]}}}, "in_rev-vdW-DF2": {"apart": {"CH3CH2I*": "I to 3 Rh", "C2H5*": "C to 1 Rh", "I*": "I to 3 Rh"}, "along_the_path": {"before": {"eV_against_the_top_on_the_structures_mesh": -0.46, "parting_C5–I8_Å": 2.27, "bonded": "I to 2 Rh"}, "top": {"eV_against_the_top_on_the_structures_mesh": 0.0, "parting_C5–I8_Å": 2.62, "bonded": "H to 1 Rh; I to 3 Rh"}, "after": {"eV_against_the_top_on_the_structures_mesh": -1.36, "parting_C5–I8_Å": 3.99, "bonded": "C to 2 Rh; H to 1 Rh; I to 3 Rh"}}, "at_the_top": {"bonds_to_the_slab_Å": {"H6–Rh(s)": [1.98], "I8–Rh(s)": [2.56, 2.6, 3.01]}, "own_bonds_Å": {"C1–H2": 1.1, "C1–H3": 1.1, "C1–H4": 1.11, "C1–C5": 1.49, "C5–H6": 1.13, "C5–H7": 1.09, "C5–I8": 2.62}, "bader_charge_e": 0.26, "bader_charges_e": {"C1": 0.04, "H2": 0.02, "H3": 0.04, "H4": 0.04, "C5": -0.15, "H6": 0.04, "H7": 0.06, "I8": 0.19}, "work_function_eV": {"the_layer_alone": 5.61, "with_it": 4.93}, "wavenumbers_cm-1": "287i 49 81 92 98 128 141 213 233 588 805 886 1002 1077 1141 1329 1350 1401 1419 2512 2899 2968 3017 3056", "to_the_nearest_spectators_Å": ["I8–F(l) 3.26", "I8–F(l) 3.54", "I8–P(l) 4.18"], "structure_Å": "C1 0.00 0.00 3.31; H2 -0.74 -0.17 4.11; H3 -0.33 0.85 2.69; H4 0.95 0.31 3.78; C5 0.26 -1.22 2.49; H6 1.04 -1.06 1.69; H7 0.50 -2.15 3.01; I8 -2.07 -2.30 2.00; Rh(s) 0.16 -1.06 -0.08; Rh(s) -3.89 -3.40 -0.12; Rh(s) -2.56 -1.03 -0.17; Rh(s) -1.18 -3.44 -0.16; F(l) -1.90 -5.34 3.16; F(l) -5.35 -3.18 3.00; P(l) -4.07 1.37 2.13"}}, "doubts": ["The barrier to getting through the layer from the gas has no estimate here, and may be what limits this step."], "run_times": ["a search for a fragment's layers with the learned potential PET-MAD (96 atoms): 1,648 s on 16 vCPUs (AMD EPYC).", "anneals by molecular dynamics, and relaxations with a learned potential, and not DFT (76 atoms): 96 s on one shared H100.", "relaxations with a learned potential, and not DFT (76 atoms): 1 s on one shared H100.", "rev-vdW-DF2 relaxation of a slab in our DFT code, 5 runs (76 atoms): 60 to 144 s each on 16 vCPUs (AMD EPYC).", "rev-vdW-DF2 single point on a slab in our DFT code, with a search for lower electronic states, 4 runs (76 to 84 atoms): 34 to 432 s each on 16 vCPUs (AMD EPYC).", "a search for a fragment's poses with the learned potential PET-MAD (72 atoms): 374 s on 16 vCPUs (AMD EPYC).", "a search for a step's saddles with the learned potential PET-MAD, 2 runs (72 to 84 atoms): 909 to 1,487 s each on 16 vCPUs (AMD EPYC).", "a search for a fragment's poses among spectators with the learned potential PET-MAD (84 atoms): 342 s on 16 vCPUs (Intel Xeon).", "rev-vdW-DF2 search for a saddle and its ends in our DFT code, with the learned potential PET-MAD choosing the steps (84 atoms): 1,615 s on 16 vCPUs (Intel Xeon).", "r²SCAN+rVV10 single point on a slab in our DFT code, with a search for lower electronic states, 2 runs (76 to 84 atoms): 227 to 273 s each on 16 vCPUs (AMD EPYC, Intel Xeon).", "optB88-vdW single point on a slab in our DFT code, with a search for lower electronic states, 2 runs (76 to 84 atoms): 82 to 108 s each on 16 vCPUs (AMD EPYC, Intel Xeon).", "RPBE single point on a slab in our DFT code, with a search for lower electronic states, 2 runs (76 to 84 atoms): 59 to 60 s each on 16 vCPUs (AMD EPYC).", "rev-vdW-DF2 force constants of an adsorbate by finite differences in our DFT code, 2 runs (84 atoms): 555 to 586 s each on 16 vCPUs (Intel Xeon)."]}